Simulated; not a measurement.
{"formula": "LaMg2AuGe", "space_group": "I4mm", "property": "plasma frequency and Fermi velocity", "method": {"name": "r²SCAN", "program": "The DFT code and BoltzTraP2 26.3.1", "known_error": "In our tests on 28 metals, its plasma frequencies missed the measured ones by 13% in the median and were mostly too high, most of all in the magnets Fe and FeSn, at 1.7 and 2.6 times the measured."}, "notes": ["BoltzTraP2 interpolated the bands from 180 irreducible k-points. The sums over the Fermi surface are at 300 K, without spin–orbit coupling. The plasma frequency is Drude's, unscreened. All electrons are taken to have one mean free path λ, which isn't calculated. Correlations that make electrons heavier are left out."], "values": {"plasma_frequency_eV": 3.38, "rms_fermi_velocity_1e5_m_per_s": 5.8, "resistivity_times_mean_free_path_1e-16_ohm_m2": 25.9, "lowest_plasma_frequency_eV": 1.62, "highest_plasma_frequency_eV": 3.98, "resistivity_times_mean_free_path_along_best_axis_1e-16_ohm_m2": 19.0, "resistivity_times_mean_free_path_along_worst_axis_1e-16_ohm_m2": 93.0}, "structure": {"cell": {"a": 4.348, "c": 11.997}, "sites": [["La", "2a", 0, 0, 0], ["Mg", "4b", 0, 0.5, 0.237], ["Au", "2a", 0, 0, 0.3708], ["Ge", "2a", 0, 0, 0.5875]], "relaxed_in": "r²SCAN", "starting_structure": "a calculated one from the Open Quantum Materials Database"}, "ground_state": {"method": "r²SCAN", "program": "dft", "energy_above_hull_meV_per_atom": 0, "magnetic_order": "none"}, "notes_on_the_results": {"notes": ["The plasma frequency is 3.98 eV in the ab plane and 1.62 along c, with a root mean square of 3.38. On their own k-mesh, these sums have 0.30 states per eV and atom at the Fermi level.", "The resistivity times λ is 19.0 × 10⁻¹⁶ Ω m² in the ab plane and 93.0 along c, with a harmonic mean of 25.9."]}, "run_times": {"this_property": ["r²SCAN single point with band energies, 3 runs (5 atoms, 400 k-points): from 13 s (bands at 87 k-points) to 44 s (bands at 320 k-points) on 4 vCPUs (AMD EPYC), summing to 76 s.", "BoltzTraP2, band interpolation and Boltzmann transport, 2 runs (5 atoms, 3 bands): 5 s (87 irreducible k-points) and 5 s (180 irreducible k-points) on 4 vCPUs (Intel Xeon).", "Together these used 5.7 vCPU-minutes."]}}